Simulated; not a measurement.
{"formula": "In15SnO24", "space_group": "R-3", "property": "Mössbauer parameters", "of": {"nucleus": "119Sn"}, "method": {"name": "r²SCAN", "program": "dft", "known_error": "In our tests its isomer shifts missed 27 measured ones by 0.12 mm/s on average, and its splittings were typically a quarter off, and too large for tin(II)."}, "notes": ["The parameters are for atoms at rest. Velocities are for the γ ray of 23.87 keV. The splitting has the sign of eQVzz, for the excited level's tabulated quadrupole moment Q of −132 mb (Stone, IAEA, INDC(NDS)-0833, 2021).", "The isomer shift is against CaSnO₃ or SnO₂, from the density at the nucleus by a straight line that is fitted to the measured shifts of 27 sites. How well it ranks similar crystals hasn't been tested.", "Spin–orbit coupling is left out, which can move the gradients at and beside In and Sn. In our tests it moved some heavy elements' by next to nothing, and Bi's in Bi₂Se₃ by over half."], "values": {"sites": {"Sn": {"isomer_shift_mm_per_s": 0.37, "quadrupole_splitting_mm_per_s": -0.6, "Vzz_1e21_V_per_m2": 7.29, "asymmetry": 0, "Vzz_axis": "along c"}}}, "structure": {"cell": {"a": 14.375, "c": 8.834}, "sites": [["In", "9d", 0.5, 0, 0.5], ["In", "18f", 0.0122, 0.2398, 0.5218], ["In", "18f", 0.0716, 0.8944, 0.1439], ["Sn", "3b", 0, 0, 0.5], ["O", "18f", 0.0009, 0.7297, 0.2379], ["O", "18f", 0.0105, 0.5277, 0.2531], ["O", "18f", 0.0635, 0.8987, 0.8921], ["O", "18f", 0.0701, 0.1468, 0.3836]], "relaxed_in": "r²SCAN", "starting_structure": "a calculated one from the Materials Project"}, "ground_state": {"method": "r²SCAN", "program": "dft", "energy_above_hull_meV_per_atom": 3, "magnetic_order": "none"}, "notes_on_the_results": {"notes": ["By Löwdin's projections, Sn's valence shell holds 0.86 s and 1.44 p electrons, of which the p orbital along the axis of Vzz holds 0.47 electrons, and the two across it 0.49 each on average. These counts move charge from anions to cations, so they compare only between sites with like neighbours, and to about 0.03 electron. In our tests an imbalance of under 0.2 electron followed the gradient poorly. In a few test crystals an s electron was worth about +3.6 mm/s of shift, and a p electron −0.4.", "The remaining notes are on the crystal's structure and ground state.", "The ground state's Fermi level lies about 1.7 eV above a gap of about 1.5 eV, with 1 electron between them for every 40 atoms."]}, "run_times": {"this_property": ["r²SCAN single point with electric field gradients, 2 runs (40 atoms): 17 s (5×5×5 k-mesh) and 28 s (6×6×6 k-mesh) on 16 vCPUs (AMD EPYC).", "r²SCAN single point (40 atoms, 6×6×6 k-mesh): 40 s on 16 vCPUs (AMD EPYC).", "Together these used 23 vCPU-minutes."]}}